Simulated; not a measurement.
{"formula": "Zn3WN4", "space_group": "Pmn2_1", "property": "electric field gradients and quadrupole couplings", "method": {"name": "r²SCAN", "program": "dft", "known_error": "In our tests on 74 crystals, 83 quadrupole couplings of various elements lay typically 10% from the measured ones, and within 25% four times in five, though small ones can be far off."}, "notes": ["The gradients are for atoms at rest. Vzz is the tensor's principal value of largest size. A coupling is the size of eQVzz/h, for the isotope's tabulated quadrupole moment Q (Stone, IAEA, INDC(NDS)-0833, 2021). A site's number counts its element's sites in the structure's order.", "Spin–orbit coupling is left out, which can move the gradients at and beside W. In our tests it moved some heavy elements' by next to nothing, and Bi's in Bi₂Se₃ by over half.", "We haven't compared a gradient at W with measurement, so the known error doesn't cover it.", "The remaining notes are on the crystal's structure and ground state.", "The gap in r²SCAN is typically 20 to 30% too narrow, by our tests."], "caution": "Some of these results are doubtful; see the notes after them.", "structure": {"cell": {"a": 6.514, "b": 5.635, "c": 5.308}, "sites": [["Zn", "2a", 0, 0.1676, 0], ["Zn", "4b", 0.2486, 0.3324, 0.4992], ["W", "2a", 0, 0.83, 0.4999], ["N", "2a", 0, 0.1433, 0.6162], ["N", "2a", 0, 0.8292, 0.1496], ["N", "4b", 0.2366, 0.6735, 0.6158]], "relaxed_in": "r²SCAN", "starting_structure": "a calculated one from the Materials Project"}, "values": {"sites": {"Zn1": {"Vzz_1e21_V_per_m2": 2.11, "asymmetry": 0.86, "isotope": "67Zn", "quadrupole_coupling_size_MHz": 6.23, "highest_NQR_line_MHz": 1.69}, "Zn2": {"Vzz_1e21_V_per_m2": 1.24, "asymmetry": 0.83, "isotope": "67Zn", "quadrupole_coupling_size_MHz": 3.65, "highest_NQR_line_MHz": 0.991}, "W": {"Vzz_1e21_V_per_m2": 2.69, "asymmetry": 0.21}, "N1": {"Vzz_1e21_V_per_m2": -1.34, "asymmetry": 0.22, "Vzz_axis": "towards a neighbouring W", "isotope": "14N", "quadrupole_coupling_size_MHz": 0.663, "highest_NQR_line_MHz": 0.534}, "N2": {"Vzz_1e21_V_per_m2": -1.46, "asymmetry": 0.11, "Vzz_axis": "along c (towards a neighbouring W)", "isotope": "14N", "quadrupole_coupling_size_MHz": 0.72, "highest_NQR_line_MHz": 0.559}, "N3": {"Vzz_1e21_V_per_m2": -1.39, "asymmetry": 0.11, "Vzz_axis": "towards a neighbouring W", "isotope": "14N", "quadrupole_coupling_size_MHz": 0.686, "highest_NQR_line_MHz": 0.533}}}, "ground_state": {"method": "r²SCAN", "program": "dft", "energy_above_hull_meV_per_atom": 0, "magnetic_order": "none"}, "notes_on_the_results": {"notes": ["By Löwdin's projections, N1's p orbital along the axis of Vzz holds 1.48 electrons, and the two across it 1.54 each on average; N2's p orbital along the axis of Vzz holds 1.48 electrons, and the two across it 1.53 each on average; N3's p orbital along the axis of Vzz holds 1.48 electrons, and the two across it 1.54 each on average. These counts move charge from anions to cations, so they compare only between sites with like neighbours, and to about 0.03 electron. So small an imbalance says little about the gradient.", "Where the asymmetry is near 1, Vzz's sign and axis say little."]}, "run_times": {"this_property": ["r²SCAN single point with electric field gradients (16 atoms, 200 k-points): 30 s on 4 vCPUs (AMD EPYC).", "r²SCAN single point (16 atoms, 200 k-points): 46 s on 4 vCPUs (Intel Xeon).", "Together these used 5.1 vCPU-minutes."]}}